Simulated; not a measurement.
{"formula": "Li2AgTcCl8", "space_group": "C2/m", "property": "relaxed structure and formation energy", "method": {"name": "r²SCAN", "program": "dft", "known_error": "On oxides and halides in our tests, it missed measured formation enthalpies by 0.07 eV per atom and volumes by 1% on average. Its competing phases and elements may have used any of our builds. Put on one zero, their energies agreed within 0.13 meV per atom in nine of ten, but about one magnetic run in fifty ended in another state."}, "notes": ["The hull is built from a list of measured and predicted phases of these elements, in the same method. Most of those were relaxed by a learned potential and then loosely by DFT, which in a few left the potential's cell as it was.", "In our tests the cohesive energies of 22 transition metals missed by 0.4 eV per atom on average, and a compound carries its elements' errors in proportion.", "The density takes Tc's mass number as 98.", "A label such as Cl1 counts that element's sites, in the structure's order.", "The formation energy is relative to bcc Li, fcc Ag, hcp Tc and Cl₂ molecules.", "Our list of phases has no other structure of this formula, so none was compared.", "Technetium has no stable isotope, so this crystal is radioactive.", "Its gap is called direct or indirect in the zone of the magnetic cell, which is twice as large as the crystal's primitive cell and folds its bands.", "r²SCAN can choose the wrong magnetic order, or give one to a crystal that really has none."], "caution": "Some of these results are doubtful; see the notes after them.", "values": {"formation_energy_eV_per_atom": -1.225, "energy_above_hull_meV_per_atom": 41, "cohesive_energy_eV_per_atom": 3.11, "band_gap_eV": 0.45, "gap_is_direct": false, "least_direct_gap_eV": 0.47, "density_g_per_cm3": 2.95, "volume_Å3_per_atom": 23.57, "magnetic_order": "antiferromagnetic", "kind_of_order_is_decided_in_this_method": true, "net_moment_μB_per_formula_unit": 0.0, "dimensions_of_bonding": 3, "is_polar": false, "nearest_neighbours_Å": {"Tc–Cl": 2.35, "Ag–Cl": 2.41, "Li–Cl": 2.46}, "neighbours": {"Li": "5 Cl (2 at 2.46, 1 at 2.49 and 2 at 2.56 Å) [LiCl₅ square pyramid]", "Ag": "6 Cl (2 at 2.41, 2 at 2.59 and 2 at 2.89 Å) [AgCl₆ octahedron, uneven bonds, angles 74 to 106°]", "Tc": "6 Cl (4 at 2.35 and 2 at 2.37 Å) [TcCl₆ octahedron]", "Cl1": "1 Ag at 2.41 Å and 2 Li at 2.46 Å", "Cl2": "1 Tc at 2.37 Å and 2 Li at 2.56 Å", "Cl3": "1 Tc at 2.35 Å and 1 Ag at 2.59 Å (Tc–Cl–Ag 103°)", "Cl4": "1 Tc at 2.35 Å, 1 Li at 2.49 Å and 1 Ag at 2.89 Å"}, "shortest_distances_of_other_pairs_Å": {"Li–Li": 3.84, "Ag–Tc": 3.85}, "lowest_mixture_of_other_formulas": [{"formula": "Li2TcCl6", "space_group": "R-3", "share_of_atoms": 0.75, "formation_energy_eV_per_atom": -1.51, "structure_is_from": "our own calculations"}, {"formula": "Ag3Cl5", "space_group": "C2/m", "share_of_atoms": 0.222, "formation_energy_eV_per_atom": -0.584, "structure_is_by_analogy": true}, {"formula": "Cl2", "space_group": "Cmce", "share_of_atoms": 0.028, "formation_energy_eV_per_atom": -0.108, "structure_is_from": "the Materials Project"}], "energy_above_that_mixture_meV_per_atom": 41}, "structure": {"cell": {"a": 9.332, "b": 7.897, "c": 7.707, "beta": 95.07}, "sites": [["Li", "4i", 0.4577, 0, 0.7514], ["Ag", "2a", 0, 0, 0], ["Tc", "2c", 0, 0, 0.5], ["Cl", "4g", 0, 0.3047, 0], ["Cl", "4h", 0, 0.2999, 0.5], ["Cl", "4i", 0.1654, 0, 0.288], ["Cl", "4i", 0.1893, 0, 0.7233]], "relaxed_in": "r²SCAN", "before_relaxation": {"source": "a calculated one from the Alexandria database", "space_group": "C2/m", "cell": {"a": 9.77, "b": 7.903, "c": 7.823, "beta": 97.03}, "sites": [["Li", "4i", 0.4449, 0, 0.7477], ["Ag", "2a", 0, 0, 0], ["Tc", "2c", 0, 0, 0.5], ["Cl", "4g", 0, 0.3072, 0], ["Cl", "4h", 0, 0.3018, 0.5], ["Cl", "4i", 0.1557, 0, 0.2951], ["Cl", "4i", 0.1854, 0, 0.7252]]}}, "notes_on_the_results": {"notes": ["DFT reaches this structure both by itself and after a learned potential has taken the relaxation's first steps. No distortion of lower symmetry was looked for, except any that an order of spins or orbitals brings, so the crystal may be unstable against one.", "Through its 5 Cl, Li shares edges with 2 Li, and corners with 3 Ag and 3 Tc. Through its 6 Cl, Ag shares edges with 2 Tc, and corners with 6 Li. Through its 6 Cl, Tc shares edges with 2 Ag, and corners with 6 Li.", "Without a U, the gap in r²SCAN of a compound with moments on an open d shell can be several times too narrow."]}, "run_times": {"relaxation_and_ground_state": ["The learned potential PET-MAD, first guess at the structure, which DFT may not use (12 atoms): 16 s on 4 vCPUs (AMD EPYC).", "r²SCAN single point, 6 runs (12 atoms): from 14 s (72 k-points, light settings) to 25 s (32 k-points, spin-polarised) on 4 vCPUs (Intel Xeon), summing to 2.1 min.", "r²SCAN single point, 9 runs (spin-polarised): from 8 s (24 atoms, 36 k-points, light settings) to 35 s (12 atoms, 320 k-points) on 16 vCPUs, summing to 3.0 min.", "r²SCAN relaxation, 3 runs (12 atoms, spin-polarised): from 9 s (60 k-points, 5 steps) to 47 s (150 k-points, 9 steps) on 16 vCPUs, summing to 76 s.", "r²SCAN single point with band energies, 2 runs (24 atoms, 72 k-points, spin-polarised): 21 s (bands at 31 k-points) and 86 s (bands at 138 k-points) on 16 vCPUs.", "Together these used 1.8 vCPU-hours."]}}